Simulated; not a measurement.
{"formula": "CrV16O41", "space_group": "Pmm2", "property": "refractive index and optical absorption", "method": {"name": "r²SCAN+U+rVV10 by independent particles, moved to HSE06's gap, without excitons, local fields, phonons or spin–orbit coupling", "program": "dft", "known_error": "We have no test on magnets, and in our tests on 54 other crystals with direct gaps over 1.2 eV, it missed the refractive index measured below the gap by 3% on average."}, "notes": ["HSE06 can hold up moments and open a false gap in a compound that is really a metal, as many with one d electron or a mixed valence are.", "The onsets share the error of HSE06's gap. In our tests on 44 magnetic insulators of 3d metals, HSE06 missed the measured gap, mostly an edge of absorption, by 0.7 eV on average, and was usually too wide.", "The remaining notes are on the crystal's structure and ground state.", "In our tests on oxides, the gap in r²SCAN with a U missed measured ones by 0.5 eV on average, and was about as often too wide as too narrow.", "r²SCAN+U+rVV10 can choose the wrong magnetic order, or give one to a crystal that really has none."], "caution": "Some of these results are doubtful; see the notes after them.", "structure": {"cell": {"a": 11.517, "b": 14.336, "c": 4.299}, "sites": [["Cr", "1a", 0, 0, -0.0038], ["V", "2e", 0.3508, 0, 0.0195], ["V", "2f", 0.3524, 0.5, 0.0152], ["V", "4i", 0.1494, 0.3769, 0.2451], ["V", "4i", 0.1581, 0.1319, 0.2745], ["V", "4i", 0.3519, 0.2522, 0.0266], ["O", "1a", 0, 0, 0.635], ["O", "1c", 0.5, 0, 0.109], ["O", "1d", 0.5, 0.5, 0.1266], ["O", "2e", 0.1588, 0, 0.1365], ["O", "2e", 0.3475, 0, 0.6525], ["O", "2f", 0.1841, 0.5, 0.1327], ["O", "2f", 0.3548, 0.5, 0.6489], ["O", "2g", 0, 0.1212, 0.1496], ["O", "2g", 0, 0.3768, 0.1428], ["O", "2h", 0.5, 0.2465, 0.1397], ["O", "4i", 0.1486, 0.3777, 0.6119], ["O", "4i", 0.1559, 0.1372, 0.6417], ["O", "4i", 0.1842, 0.255, 0.1409], ["O", "4i", 0.3189, 0.1222, 0.1336], ["O", "4i", 0.323, 0.3759, 0.1267], ["O", "4i", 0.3563, 0.2511, 0.6607]], "relaxed_in": "r²SCAN+U+rVV10 (U = 1 eV on Cr and 1 eV on V)", "starting_structure": "a calculated one from the Materials Project"}, "values": {"refractive_index_at_long_wavelengths": 2.67, "electronic_permittivity": 7.12, "refractive_index_at_589_nm": 2.42, "refractive_index_at_589_nm_by_polarisation": {"along a": 2.52, "along b": 2.33, "along c": 2.47}, "birefringence_at_long_wavelengths": 0.333, "birefringence_at_589_nm": 0.19, "abbe_number": null, "onset_of_direct_absorption_at_1_per_μm_eV": 0.66, "onset_above_band_gap_eV": 0.13, "onset_of_direct_absorption_at_10_per_μm_eV": 0.78, "direct_absorption_at_589_nm_per_μm": 5.8, "efficiency_of_an_ideal_solar_cell_0.5_μm_thick_by_direct_absorption_percent": 11.8}, "ground_state": {"method": "r²SCAN+U+rVV10", "program": "dft", "energy_above_hull_meV_per_atom": 62, "magnetic_order": "ferromagnetic", "kind_of_order_is_decided_in_this_method": false}, "notes_on_the_results": {"notes": ["Those differ slightly, which adds to the error of any difference between the runs, and can by itself fail a check.", "Every transition is moved up by 0.40 eV, which makes the least direct gap 0.55 eV, as in HSE06. That is also its band gap, to within 0.02 eV. The calculated cell is nearly 4 copies of a smaller one, whose bands it folds together, so the least direct gap here may be an indirect gap of that smaller cell.", "The transition across r²SCAN+U+rVV10's least direct gap, at Γ in this cell's folded zone, is forbidden or nearly so: its Kane energy 2|p|²/m is under 0.01 eV. The first transition at that point whose mean Kane energy is 1 eV or more lies 3.06 eV higher.", "Some polarisation reaches 1 per μm at 0.57 eV, and at 1.20 eV all of them do, a spread of 0.63 eV. By axis, it is first reached at 0.57 eV along a, 0.65 eV along b and 1.16 eV along c. In between, the strongest absorption falls back to 1.3 per μm, at 0.66 eV.", "Up to 8 eV, the mean ε₂, smoothed by 0.1 eV, has peaks of 5.9 at 0.8 eV, 0.52 at 2.1 eV, 4.0 at 3.5 eV and 7.1 at 4.8 eV.", "Light of 589 nm lies above the direct gap, so the index there is the real part of a complex one, which we haven't tested and which can change fast with the wavelength. The mean index rises by 0.2387 from 656 to 486 nm, for an Abbe number of 5.8, which doesn't count, since the crystal absorbs at or near those wavelengths.", "Sunlight (AM1.5G) offers 65.8 mA/cm² above the band gap of 0.53 eV, of which a film 500 nm thick on a mirror, with no reflection at its front, absorbs 49.1. With only the radiative loss of a perfect absorber with that gap, a film's efficiency would be 11.8%. That is as uncertain as the absorption near the edge.", "The shift exceeds the gap that it corrects, so the strength of the absorption near the edge is uncertain. Where that absorption is strong, the index is uncertain too, even at long wavelengths. In a magnet one shift for all transitions is crude, and those within an ion's own shell, which colour many such crystals, are missing.", "The remaining notes are on the crystal's structure and ground state.", "The magnetic order is undecided, since the lowest states are too close to rank with confidence."]}, "run_times": {"this_property": ["HSE06 single point with band energies, 3 runs (58 atoms, 12 k-points, bands at 4 k-points, spin-polarised): 3.0 to 3.4 min each on 32 vCPUs (Intel Xeon), summing to 9.4 min.", "PBEsol+U single point (58 atoms, 4 k-points, spin-polarised): 37 s on 4 vCPUs (Intel Xeon).", "PBEsol+U search for the lowest filling of the orbitals (58 atoms, 4 k-points, spin-polarised, light settings): 4.5 min on 16 vCPUs (Intel Xeon).", "PBEsol+U single point (58 atoms, 4 k-points, spin-polarised): 1.8 min on 4 vCPUs (Intel Xeon).", "r²SCAN+U+rVV10 single point with independent-particle optics (58 atoms, 56 k-points, 28-point k-mesh for the optics, 480 bands, k·p interpolation between the k-points, spin-polarised): 8.2 min on 16 vCPUs (Intel Xeon).", "r²SCAN+U+rVV10 single point with independent-particle optics (58 atoms, 56 k-points, 1 k-point for the optics, 150 empty bands, spin-polarised): 10 min on 16 vCPUs (Intel Xeon).", "Together these used 11 vCPU-hours."]}}